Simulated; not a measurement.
{"formula": "CrPdAu6", "space_group": "P4/mmm", "property": "altermagnetism and spin splitting", "method": {"name": "r²SCAN", "program": "dft", "known_error": "Its classing of a given order agreed with a second analysis for all 137 antiferromagnets in our tests, so it is as sure as the calculated order and structure."}, "notes": ["In the calculated order, spins are opposed in all of the Cr–Cr pairs at 4.08 Å and in none at 5.77 Å. The real crystal's pattern can be another.", "The values leave out spin–orbit coupling.", "The remaining notes are on the crystal's structure and ground state.", "r²SCAN puts the magnetic metals Cr, Fe and Co too low in energy beside many of their compounds, so one that has been made can seem unstable, most of all where that element is among its competing phases.", "r²SCAN can give a metal moments that are too large, or that the real one lacks, and can choose the wrong order."], "structure": {"cell": {"a": 4.082, "c": 8.143}, "sites": [["Cr", "1a", 0, 0, 0], ["Pd", "1b", 0, 0, 0.5], ["Au", "1c", 0.5, 0.5, 0], ["Au", "1d", 0.5, 0.5, 0.5], ["Au", "4i", 0, 0.5, 0.2496]], "relaxed_in": "r²SCAN", "starting_structure": "a calculated one from the Alexandria database"}, "values": {"is_altermagnet": false, "largest_spin_moment_within_a_sphere_μB": 3.87}, "ground_state": {"method": "r²SCAN", "program": "dft", "energy_above_hull_meV_per_atom": 14, "magnetic_order": "antiferromagnetic"}, "notes_on_the_results": {"notes": ["It isn't an altermagnet, since a translation takes one spin's atoms to the other's, which makes the two spins' bands the same at every k-point. None of the orders that were searched is one."]}}